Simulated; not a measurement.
{"formula": "C8H4Cl2N2", "space_group": "C2/c", "property": "electric field gradients and quadrupole couplings", "method": {"name": "r²SCAN+rVV10", "program": "dft", "known_error": "In our tests on 74 crystals, 83 quadrupole couplings of various elements lay typically 10% from the measured ones, and within 25% four times in five, though small ones can be far off."}, "notes": ["The gradients are for atoms at rest. Vzz is the tensor's principal value of largest size. A coupling is the size of eQVzz/h, for the isotope's tabulated quadrupole moment Q (Stone, IAEA, INDC(NDS)-0833, 2021). A site's number counts its element's sites in the structure's order.", "Our tests had no ²H, and no ¹⁴N in a molecule. Where water or a CH₃, NH₃ or NH₄ group turns, a measured coupling is an average, and can be far smaller.", "The remaining notes are on the crystal's structure and ground state.", "In a crystal of molecules, the gap in r²SCAN+rVV10 was typically 35 to 45% narrower than by G₀W₀ in our tests."], "structure": {"cell": {"a": 3.77, "b": 18.777, "c": 10.671, "beta": 94.8}, "sites": [["C", "8f", 0.1029, 0.0111, 0.3092], ["C", "8f", 0.1023, 0.1102, 0.8093], ["C", "8f", 0.1033, 0.1386, 0.3082], ["C", "8f", 0.2053, 0.076, 0.3673], ["H", "8f", 0.1319, 0.4254, 0.544], ["H", "8f", 0.1853, 0.189, 0.3511], ["N", "8f", 0.2015, 0.0516, 0.8654], ["Cl", "8f", 0.2281, 0.1898, 0.8828]], "relaxed_in": "r²SCAN+rVV10", "starting_structure": "a measured one from the Crystallography Open Database"}, "values": {"sites": {"C1": {"Vzz_1e21_V_per_m2": -2.6, "asymmetry": 0.68}, "C2": {"Vzz_1e21_V_per_m2": -2.26, "asymmetry": 0.68}, "C3": {"Vzz_1e21_V_per_m2": 3.29, "asymmetry": 0.13}, "C4": {"Vzz_1e21_V_per_m2": 3.07, "asymmetry": 0.31}, "H1": {"Vzz_1e21_V_per_m2": 2.75, "asymmetry": 0.06, "isotope": "2H", "quadrupole_coupling_size_MHz": 0.19, "highest_NQR_line_MHz": 0.146}, "H2": {"Vzz_1e21_V_per_m2": 2.87, "asymmetry": 0.05, "isotope": "2H", "quadrupole_coupling_size_MHz": 0.198, "highest_NQR_line_MHz": 0.151}, "N": {"Vzz_1e21_V_per_m2": -9.83, "asymmetry": 0.3, "isotope": "14N", "quadrupole_coupling_size_MHz": 4.86, "highest_NQR_line_MHz": 4.0}, "Cl": {"Vzz_1e21_V_per_m2": 35.0, "asymmetry": 0.19, "Vzz_axis": "towards a neighbouring C", "isotope": "35Cl", "quadrupole_coupling_size_MHz": 69.1, "highest_NQR_line_MHz": 34.8}}}, "ground_state": {"method": "r²SCAN+rVV10", "program": "dft", "energy_above_hull_meV_per_atom": 291, "magnetic_order": "none"}, "notes_on_the_results": {"notes": ["By Löwdin's projections, Cl's p orbital along the axis of Vzz holds 1.27 electrons, and the two across it 1.92 each on average. These counts move charge from anions to cations, so they compare only between sites with like neighbours, and to about 0.03 electron. In our tests such counts followed large changes of a gradient, but not always those of about 10%."]}, "run_times": {"this_property": ["r²SCAN+rVV10 single point with electric field gradients (32 atoms, 144 k-points): 12 s on 16 vCPUs (AMD EPYC).", "r²SCAN+rVV10 single point (32 atoms, 144 k-points): 20 s on 16 vCPUs (AMD EPYC).", "Together these used 8.5 vCPU-minutes."]}}